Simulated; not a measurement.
{"formula": "Ge4Se3S", "space_group": "P-1", "property": "a dopant's or impurity's charge states, levels and formation energy", "of": {"defect": "As on Se's site", "site": ["Se", "2i", 0.3033, 0.2989, 0.3545]}, "series": ["Guests on Se's site in Ge4Se3S (P-1)", "As on Se's site in different crystals"], "results": {"r²SCAN+rVV10": {"method": {"name": "r²SCAN+rVV10 supercell at one k-point, searched from several starting structures in PBEsol, corrected for its size, and set against HSE06's band edges, with the energies of the states that are stable or nearly so from a larger supercell of 144 atoms at four k-points", "program": "VASP 6.6.1 for the supercells and the alignment of the band edges, and our DFT code for the host's permittivities, gap in HSE06 and competing phases, with our own scripts for the search, the relaxations and the size correction", "known_error": "As it's run here, 23 levels of single acceptors were 0.20 eV from measured ones on average, or 48% of their mean depth, and mostly too deep. It gave no value for 1 more, which may be the harder ones. The tests of the method as it's run here weren't blind: the calculation, and our rules for which values count, were refined after results on those cases had been seen, though nothing was fitted to them. With earlier builds and no larger supercell, a blind test missed our pass mark on 15 acceptors, whose depths were 0.20 eV from measured ones on average (75% of the mean depth), and mostly too large. Formation energies were checked only for 8 interstitial 3d metals in Si, and were 0.43 eV (16%) from measured ones on average, and mostly too low.", "formation_energies": "They are VASP's, all raised by 0.02 eV, which is our DFT code's difference from it on single points at a charge of −1, each with its own elements. That is because VASP's PAW files here are lighter."}, "values": {"host_band_gap_in_HSE06_eV": 1.46, "stable_charges": [0, -1], "transition_levels": [{"charges": "0/-1", "above_valence_band_eV": 0.06, "below_conduction_band_eV": 1.4, "kind": "probably a shallow acceptor"}], "formation_energy_with_fermi_level_at_valence_band_top_eV": {"+1": 1.26, "0": 1.21, "-1": 1.27}, "formation_energy_with_fermi_level_in_mid_gap_eV": 0.54, "growth_for_these_energies": {"favours_the_defect": "most", "chemical_potentials_from_elements_at_0_K_eV": {"As": -0.16, "Se": -0.48}, "in_equilibrium_with": ["the phases into which the crystal would decompose, in its place", "elemental Ge", "solid GeSe from Alexandria", "solid GeAsS (structure by analogy)", "solid GeS₂ from the Materials Project"]}, "unpaired_electrons": {"0": 1, "-1": 0}}, "bader_charges": {"method": "Bader's partition of r²SCAN+rVV10's density in our DFT code, on VASP's structures and spins, in units of e. They are usually much smaller than formal charges.", "by_the_cell's_charge": {"0": {"guest": -0.55, "atom_that_it_replaces": -0.68, "nearest_neighbours": [{"element": "Ge", "count": 4, "mean_charge": 0.64, "in_the_perfect_crystal": 0.73}]}, "−1": {"guest": -0.62, "atom_that_it_replaces": -0.68, "nearest_neighbours": [{"element": "Ge", "count": 4, "mean_charge": 0.62, "in_the_perfect_crystal": 0.73}]}}}, "second_code": {"method": "Our DFT code repeated the stable states in r²SCAN+rVV10 as single points on VASP's structures and spins, with its own PAW files and its own energies of the elements. It then searched each for a lower electronic state, with the spin free and the atoms held. The structures, the band edges, any change in a larger supercell and any hydrogen-like estimate are taken from the first calculation, so those aren't checked.", "levels_above_valence_band": {"(0/−1)": {"VASP_eV": 0.06, "dft_eV": 0.06, "difference_as_percent_of_the_gap": 0.3}}, "formation_energy_from_the_elements_in_mid_gap": {"VASP_eV": 0.84, "dft_eV": 0.86, "difference_as_percent": 2.1}, "search_by_charge": {"0": "It found no state more than 0.05 eV lower.", "−1": "It found no state more than 0.05 eV lower."}}}, "HSE06": {"method": {"name": "HSE06 supercell at one k-point, with the atoms relaxed from where r²SCAN+rVV10 left them after a search in PBEsol, and corrected for its size, with r²SCAN+rVV10's changes of energy in a larger supercell of 144 atoms at four k-points", "program": "Our DFT code, after the semilocal runs in VASP 6.6.1, with our own scripts for the search, the relaxations and the size correction", "known_error": "As it's run here, 22 levels of single acceptors were 0.12 eV from measured ones on average, or 29% of their mean depth. It gave no value for 2 more, which may be the harder ones. The tests of the method as it's run here weren't blind: the calculation, and our rules for which values count, were refined after results on those cases had been seen, though nothing was fitted to them."}, "values": {"host_band_gap_eV": 1.47, "stable_charges": [0, -1], "transition_levels": [{"charges": "0/-1", "above_valence_band_eV": 0.19, "below_conduction_band_eV": 1.28, "doubt": "Its hole may be widely spread, which in so small a cell makes it too deep"}]}}, "DD-RSH-CAM": {"method": {"name": "DD-RSH-CAM supercell at one k-point, with the atoms relaxed from where r²SCAN+rVV10 left them after a search in PBEsol, and corrected for its size, with r²SCAN+rVV10's changes of energy in a larger supercell of 144 atoms at four k-points", "program": "Our DFT code, after the semilocal runs in VASP 6.6.1, with our own scripts for the search, the relaxations and the size correction", "known_error": "As it's run here, 20 levels of single acceptors were 0.53 eV from measured ones on average, or 122% of their mean depth, and mostly too deep. We count that as a miss. It gave no value for 4 more, which may be the harder ones. The tests of the method as it's run here weren't blind: the calculation, and our rules for which values count, were refined after results on those cases had been seen, though nothing was fitted to them."}, "values": {"host_band_gap_eV": 1.41, "stable_charges": [0, -1], "transition_levels": [{"charges": "0/-1", "above_valence_band_eV": 0.22, "below_conduction_band_eV": 1.19, "doubt": "Its hole may be widely spread, which in so small a cell makes it too deep"}]}}}, "agreement": "The functionals r²SCAN+rVV10, HSE06 and DD-RSH-CAM agree that this defect can turn negative (an acceptor level), and that it is stable at a charge of 0 and −1. A level counts here however deep it is, and needn't dope the crystal. The one level that can be compared is (0/−1): r²SCAN+rVV10, HSE06 and DD-RSH-CAM put it 4%, 13% and 16% of the way up their gaps, and differ by 12% of the gap. These results aren't independent: the hybrids start from r²SCAN+rVV10's structures and spins, or from each other's, and try no other charge, and r²SCAN+rVV10 takes HSE06's band edges.", "formation_energy_from_the_elements_in_mid_gap": {"about": "The guest comes from its element at 0 K, and any atom that it replaces returns to its own, so no compound limits their chemical potentials. The Fermi level is in the middle of HSE06's gap, and each method has its own lowest charge there. The elements have r²SCAN's structures and magnetic orders in each method, but for weak moments and moves worth under 0.05 eV, and any change that r²SCAN found in a larger supercell is added in each. Unless it's noted otherwise, the r²SCAN and rev-vdW-DF2 values are VASP's, shifted by our DFT code's difference from it on single points in r²SCAN. The HSE06 value comes from the same code and supercells as its levels, with no dispersion forces. The rev-vdW-DF2 value comes from single points in VASP on r²SCAN's structures and spins, at each charge within 0.5 eV of the lowest in r²SCAN. HSE06's and rev-vdW-DF2's formation energies haven't been checked against measurements.", "r²SCAN+rVV10": {"program": "VASP, shifted towards our DFT code", "charge": -1, "energy_eV": 0.86}, "HSE06": {"program": "our DFT code", "charge": -1, "energy_eV": 0.9, "by_charge_with_fermi_level_at_valence_band_top_eV": {"0": 1.45, "−1": 1.63}}, "rev-vdW-DF2": {"program": "VASP, shifted towards our DFT code", "charge": -1, "energy_eV": 0.85}, "agreement": {"on_the_sign": "they agree", "spread_eV": 0.05, "spread_as_percent_of_the_mean_size": 6}}, "explaining_quantities": {"about": "These are for the first supercell, and the charges that came out stable, except those whose energy is only an estimate. Each functional relaxes from the last one's structure, and stops once it's predicted to gain under 8 meV more (16 in r²SCAN, after its first step), so distances may be a few hundredths of an Å off its own minimum, or still the last one's. One k-point can split bonds that should be equal, by as much as 6% for a soft centre in a narrow gap, and so a splitting of that size doesn't show a real distortion. A guest's move off its site may be false too. Orbitals are Kohn–Sham ones at the supercell's one k-point, which misses the band edges, and count from that functional's own valence-band top with no correction for the cell's charge, so they aren't transition levels. The nearest atoms needn't all be bonded.", "host_band_edges_on_r²SCAN+rVV10's_structure_with_the_mean_potentials_aligned": {"r²SCAN+rVV10": {"valence_band_top_eV": 0.0, "conduction_band_bottom_eV": 1.1}, "HSE06": {"valence_band_top_eV": -0.16, "conduction_band_bottom_eV": 1.3}}, "host_static_permittivity_in_r²SCAN_principal_values": [17.0, 17.6, 21.9], "r²SCAN+rVV10": {"moments_and_shares": "within VASP's atomic spheres", "nearest_atoms_of_the_replaced_atom_Å": {"Ge": [2.56, 2.57, 2.57]}, "by_charge": {"0": {"no_atom_moved_in_this_functional": true, "nearest_atoms_Å": {"Ge": [2.52, 2.54, 2.55, 2.98]}, "guest_off_its_site_Å": 0.19, "largest_move_of_a_host_atom_Å": 0.22, "the_cell's_moment_μB": 1, "moment_on_the_guest_μB": 0.09, "highest_filled_orbital": {"eV": -0.04, "percent_on_the_guest": 8}, "lowest_empty_orbital": {"eV": 0.06, "percent_on_the_guest": 10}}, "-1": {"nearest_atoms_Å": {"Ge": [2.53, 2.53, 2.54, 2.91]}, "guest_off_its_site_Å": 0.16, "largest_move_of_a_host_atom_Å": 0.31, "the_cell's_moment_μB": 0, "highest_filled_orbital": {"eV": -0.02, "percent_on_the_guest": 8}, "lowest_empty_orbital": {"eV": 1.24, "percent_on_the_guest": 1}}}}, "HSE06": {"moments_and_shares": "Hirshfeld's and Voronoi's, in our DFT code", "nearest_atoms_of_the_replaced_atom_Å": {"Ge": [2.56, 2.56, 2.57]}, "by_charge": {"0": {"nearest_atoms_Å": {"Ge": [2.51, 2.56, 2.57, 3.03]}, "guest_off_its_site_Å": 0.19, "largest_move_of_a_host_atom_Å": 0.18, "the_cell's_moment_μB": 1, "moment_on_the_guest_μB": 0.19, "highest_filled_orbital": {"eV": -0.04, "percent_on_the_guest": 9}, "lowest_empty_orbital": {"eV": 0.31, "percent_on_the_guest": 16}}, "-1": {"nearest_atoms_Å": {"Ge": [2.53, 2.52, 2.54, 2.9]}, "guest_off_its_site_Å": 0.15, "largest_move_of_a_host_atom_Å": 0.33, "the_cell's_moment_μB": 0, "highest_filled_orbital": {"eV": -0.01, "percent_on_the_guest": 10}, "lowest_empty_orbital": {"eV": 1.62, "percent_on_the_guest": 1}}}}, "DD-RSH-CAM": {"moments_and_shares": "Hirshfeld's and Voronoi's, in our DFT code", "nearest_atoms_of_the_replaced_atom_Å": {"Ge": [2.56, 2.57, 2.57]}, "by_charge": {"0": {"nearest_atoms_Å": {"Ge": [2.53, 2.56, 2.57, 2.98]}, "guest_off_its_site_Å": 0.19, "largest_move_of_a_host_atom_Å": 0.21, "the_cell's_moment_μB": 1, "moment_on_the_guest_μB": 0.15, "highest_filled_orbital": {"eV": -0.02, "percent_on_the_guest": 9}, "lowest_empty_orbital": {"eV": 0.37, "percent_on_the_guest": 13}}, "-1": {"nearest_atoms_Å": {"Ge": [2.53, 2.54, 2.55, 2.89]}, "guest_off_its_site_Å": 0.15, "largest_move_of_a_host_atom_Å": 0.33, "the_cell's_moment_μB": 0, "highest_filled_orbital": {"eV": 0.0, "percent_on_the_guest": 9}, "lowest_empty_orbital": {"eV": 1.57, "percent_on_the_guest": 1}}}}}, "structure": {"host": {"relaxed_in": "r²SCAN+rVV10", "relaxed_by": "our DFT code", "cell": {"a": 5.879, "b": 5.879, "c": 11.485, "alpha": 101.76, "beta": 102.22, "gamma": 100.71}, "sites": [["Ge", "2i", 0.1277, 0.246, 0.1248], ["Ge", "2i", 0.2418, 0.616, 0.6208], ["Ge", "2i", 0.2437, 0.8702, 0.3798], ["Ge", "2i", 0.3627, 0.2547, 0.8678], ["Se", "2i", 0.2075, 0.697, 0.1512], ["Se", "2i", 0.2975, 0.8064, 0.8498], ["Se", "2i", 0.3033, 0.2989, 0.3545], ["S", "2i", 0.1889, 0.2112, 0.6502]], "starting_structure": "an ordered model of a disordered alloy, made by putting other elements into a structure from the Materials Project or the Crystallography Open Database and relaxing it with the learned potential PET-OMat"}, "defect_in_r²SCAN+rVV10": {"supercell_vectors_Å": [[-11.759, 0.017, -0.021], [3.539, -2.952, -10.849], [-3.71, -11.548, 0.007]], "the_16_nearest_atoms_from_the_guest_by_charge_Å": {"0": [["Ge", -0.29, 0.22, -2.49], ["Ge", 0.06, -2.53, 0.3], ["Ge", 2.5, 0.41, 0.27], ["Ge", -1.17, 0.9, 2.59], ["Ge", -3.17, 0.28, 0.04], ["Ge", -0.87, 3.07, 0.07], ["Se", 1.3, 1.41, 3.07], ["S", -1.19, -1.5, 3.08], ["Se", -0.4, 2.78, -2.42], ["Se", -2.82, -0.14, -2.45], ["Se", 0.65, -2.95, -2.22], ["S", -2.3, -2.98, -0.15], ["Se", 3.03, -0.1, -2.24], ["S", 2.53, 2.82, -0.13], ["Ge", 2.29, -1.8, 2.78], ["S", -3.25, 2.7, -0.19]], "-1": [["Ge", 0.06, -2.51, 0.27], ["Ge", -0.31, 0.22, -2.5], ["Ge", 2.5, 0.37, 0.27], ["Ge", -1.21, 0.9, 2.49], ["Ge", -0.9, 3.09, 0.12], ["Ge", -3.21, 0.29, 0.12], ["Se", 1.25, 1.41, 3.08], ["S", -1.25, -1.48, 3.09], ["Se", -0.42, 2.78, -2.36], ["Se", -2.85, -0.14, -2.37], ["Se", 3.02, -0.12, -2.25], ["S", 2.53, 2.8, -0.14], ["Se", 0.62, -2.98, -2.24], ["S", -2.32, -2.99, -0.15], ["Ge", 2.24, -1.81, 2.77], ["S", -3.28, 2.7, -0.17]]}}}, "notes": {"on all the methods": ["Charges from +1 to −1 were calculated, in a supercell of 64 atoms whose images lie 11.8 Å apart. There, at one mean-value k-point, away from Γ, VASP relaxed 89 defect structures with PBEsol, and then, with r²SCAN+rVV10, the best at each charge that the defect held. A relaxation stops, often at its first step in the second functional, once it is predicted to gain under 4 meV more in the first or 8 meV in the second (16 after its first step), and that gain is counted. One that runs out of steps may have up to 50 meV left. The size correction (after Kumagai and Oba) uses a static permittivity of 17 to 22 by axis. Of the structures in PBEsol, 28 began from random distortions on the reported site, at charges of +1, 0 and −1, and two of these came to no usable end. Where PBEsol left other forms near the best there, the lowest few were relaxed in r²SCAN+rVV10 too. Last, three in PBEsol began from the best structure of a nearby charge. That stage found no clearly lower state that is counted. Since the first supercell's size can decide between close structures, two more of them, at charges of 0 and −1, were relaxed in r²SCAN+rVV10 in a larger one too. No clearly lower state came of that. Each of three sites of Se had its own search through the charges. The numbers here are for the site Se3, on which the defect costs least in r²SCAN+rVV10, to within 0.05 eV, at a charge of 0.", "The levels on the other sites are only for information, and are from r²SCAN+rVV10's energies in the first supercell, counted from HSE06's valence-band top. On Se1 it costs 0.02 eV more in mid-gap, and has (+1/0) at 0.06 eV; (0/−1) at 0.07 eV. On Se2 it costs 0.06 eV more in mid-gap, and has (+1/0) at 0.00 eV; (0/−1) at 0.08 eV.", "Only the nearest neighbours are listed, so longer bonds may be left out.", "An element's sites are numbered in the order in which the structure lists them.", "Every value leaves out spin–orbit coupling, which in r²SCAN+rVV10 hardly changes the host's gap.", "The host was relaxed with its symmetry kept. On a coarser k-mesh that both codes took, VASP's gap with the supercell's PAW files differs from our DFT code's in HSE06 by −0.006 eV (−0.4%), and in DD-RSH-CAM by +0.026 eV (+1.8%).", "DD-RSH-CAM's share of exact exchange comes from the electronic permittivity in r²SCAN, and wasn't made self-consistent. Fitted to the screening in the random-phase approximation on r²SCAN's bands, its inverse range is 1.24 Å⁻¹.", "The search can still miss a lower structure. In 91 settled defects of a random sample, twelve further random starting structures at each charge that they held lowered the least energy at some Fermi level by over 0.1 eV in 11, in r²SCAN's first supercell. The median of those falls was 0.4 eV (17% of the gap), and the largest 1.9 eV. Counting unstable charges too, 27 of 424 states fell by over 0.1 eV. This record's values include no such further random structures.", "To scale any error here, 0.1 eV is 6.9% of this crystal's gap in HSE06. The tests and other runs of ours that the methods' notes cite mostly used earlier builds of the programs."], "on r²SCAN+rVV10": ["Aligned by the mean electrostatic potential, HSE06's valence-band top lies 0.16 eV below r²SCAN+rVV10's, and its conduction-band bottom 0.19 eV above r²SCAN+rVV10's, whose gap is 1.10 eV with the supercell's settings. Unless it is said below, a deep level stays put while those edges move, so its depth changes by that edge's shift.", "With r²SCAN+rVV10, VASP also relaxed the states that are stable or nearly so in a larger supercell, of 144 atoms whose images lie 15.6 Å apart, and corrected them likewise. That changed their energies by +0.06 eV at +1, +0.02 eV at 0 and 0.00 eV at −1. In that cell they and the perfect crystal were last relaxed with four k-points in place of one, which by itself changed their energies by up to 0.06 eV, except that a state with a trapped or a widely spread carrier kept one, and takes that change from a state without it. The results include those changes, while the structures are the first cell's. Any other charge takes the change of the nearest one that was repeated. Counting from the valence-band top, the first cell alone gave (+1/0) at 0.00 eV; (0/−1) at 0.07 eV.", "No positive state was found to be stable in the gap (though the crossing (+1/0) lies only 0.05 eV inside the valence band). At a charge of 0 the hole has a wide orbital made of the band's own states, so that hole's energy is counted from the valence-band top, and moves with it from r²SCAN to HSE06.", "At a charge of −1, it has 4 Ge at 2.53 to 2.91 Å, where Se had 3 Ge at 2.56 Å. At a charge of 0, with one unpaired electron, it has 4 Ge at 2.52 to 2.98 Å, where Se had 3 Ge at 2.56 Å.", "At a charge of +1 it or the atoms near it can rearrange, but the best such structure that was found misses being stable by 0.05 eV where it comes nearest: it has 3 Ge at 2.54 to 2.62 Å and 1 Se at 2.71 Å, where Se had 3 Ge at 2.56 Å, and lies 0.5 Å off the site, and one Ge atom has moved 0.7 Å off its site.", "These energies put the crystal 31 meV per atom above its competing phases of other formulas, so it is taken as level with them, which narrows the chemical potentials' range or fixes them.", "With the Fermi level less than 0.19 eV below the conduction-band bottom its energy is below zero, so it would form until it had pushed the Fermi level back.", "The level (0/−1) is probably shallow, since nearly all of its depth is the correction for the cell's size.", "The chemical potentials rest on energies at 0 K in r²SCAN+rVV10, by our DFT code, of the elements, the host and any competing phases, each relaxed within its symmetry and searched for lower magnetic states in small cells. Those phases were picked from lists of known and predicted crystals by earlier calculations and learned potentials' estimates, so one may have been missed. Unmeasured cells that seem to be only the host with a little of the guest weren't counted.", "The potentials depend on a compound of which our lists have no measured structure. If it isn't really so stable, the defect would usually cost less."], "on HSE06": ["Our DFT code then relaxed the perfect cell and three of the defect's structures in HSE06, on the same lattice but without dispersion forces. The perfect cell's atoms moved by up to 0.02 Å, which gained 0.02 eV, and the defect's structures were given the same moves beforehand. The valence-band top and the gap of 1.47 eV are HSE06's by our DFT code for the crystal's own cell, whose atoms were relaxed likewise, but on a k-mesh and with its symmetry kept. That widened the gap by 0.01 eV.", "A carrier is widely spread in the hybrid. In so small a cell such a hole's exchange with itself and the size correction tend to make its level too deep, and it may really be shallow.", "At each structure's end our DFT code searched for a lower electronic state, with the net spin free. The atoms were held in that search, so it can miss a state that is lower only once they have moved. For the states that count it found none more than 0.03 eV lower.", "With r²SCAN+rVV10, VASP also relaxed the states that are stable or nearly so in a larger supercell, of 144 atoms whose images lie 15.6 Å apart, and corrected them likewise. That changed their energies by +0.06 eV at +1, +0.02 eV at 0 and 0.00 eV at −1. In that cell they and the perfect crystal were last relaxed with four k-points in place of one, which by itself changed their energies by up to 0.06 eV, except that a state with a trapped or a widely spread carrier kept one, and takes that change from a state without it. HSE06 wasn't run in that cell, and its energies at those charges are given the same changes. Any other charge takes the change of the nearest one that was repeated.", "As the Fermi level rises through the gap, the defect's charge goes from 0 to −1. (0/−1) lies 0.19 eV above the valence-band top and 1.28 eV below the conduction-band bottom. No positive state was found to be stable in the gap (though the crossing (+1/0) lies only 0.06 eV inside the valence band).", "Counting from the valence-band top, the study from r²SCAN+rVV10's energies, in HSE06's gap of 1.46 eV on r²SCAN's structure, has (0/−1) at 0.05 eV.", "At a charge of −1, it has 4 Ge at 2.52 to 2.90 Å, where Se had 3 Ge at 2.54 to 2.57 Å. At a charge of 0, with one unpaired electron, it has 4 Ge at 2.51 to 3.03 Å, where Se had 3 Ge at 2.54 to 2.57 Å.", "At a charge of +1 it can rearrange, but the best such structure that was found misses being stable by 0.06 eV where it comes nearest: it has 3 Ge at 2.54 to 2.62 Å and 1 Se at 2.55 Å, where Se had 3 Ge at 2.54 to 2.57 Å, and lies 0.6 Å off the site, and one Ge atom has moved 0.8 Å off its site.", "The defect's own relaxation in HSE06 gained 0.07 eV at +1, 0.02 eV at 0 and 0.02 eV at −1. At a charge of 0 a carrier has a wide orbital, which in so small a cell gains up to 0.09 eV too much by exchange with itself, so it may be bound that much less.", "The following capture's numbers are only for information, and aren't settled, since a carrier has a wide orbital, which so small a cell confines. At a charge of 0 the defect can capture an electron from the conduction-band bottom, which frees 1.28 eV. The atoms then move, by 2.5 amu^½ Å in mass-weighted distance, and give 0.13 eV to phonons, so the emission peaks at 1.15 eV. Of that relaxation, 0.05 eV is the correction for the cell's size, mostly for the ions' polarisation beyond it. The motion and its forces are only those within the cell. They relax too little within the cell for the phonons' energy to be told from noise, but by a classical estimate the band is 0.19 eV wide at half its height at 300 K. As it came, that energy is 19 meV, for a Huang–Rhys factor of 6.9, which is only for information. The two states' parabolas cross 2.5 eV up, which is the classical barrier to capture without light. Any error in HSE06's gap passes into these energies."], "on DD-RSH-CAM": ["Our DFT code then relaxed the perfect cell and three of the defect's structures in DD-RSH-CAM, on the same lattice but without dispersion forces. The perfect cell's atoms moved by up to 0.02 Å, which gained 0.01 eV, and the defect's structures were given the same moves beforehand. The valence-band top and the gap of 1.41 eV are DD-RSH-CAM's by our DFT code for the crystal's own cell, whose atoms were relaxed likewise, but on a k-mesh and with its symmetry kept. That hardly changed the gap. DD-RSH-CAM's share of exact exchange falls from 100% at short range to 8% at long range, which is the inverse of the crystal's electronic permittivity, and is half way between at 0.4 Å.", "A carrier is widely spread in the hybrid. In so small a cell such a hole's exchange with itself and the size correction tend to make its level too deep, and it may really be shallow.", "At each structure's end our DFT code searched for a lower electronic state, with the net spin free. The atoms were held in that search, so it can miss a state that is lower only once they have moved. For the states that count it found none more than 0.03 eV lower.", "With r²SCAN+rVV10, VASP also relaxed the states that are stable or nearly so in a larger supercell, of 144 atoms whose images lie 15.6 Å apart, and corrected them likewise. That changed their energies by +0.06 eV at +1, +0.02 eV at 0 and 0.00 eV at −1. In that cell they and the perfect crystal were last relaxed with four k-points in place of one, which by itself changed their energies by up to 0.06 eV, except that a state with a trapped or a widely spread carrier kept one, and takes that change from a state without it. DD-RSH-CAM wasn't run in that cell, and its energies at those charges are given the same changes. Any other charge takes the change of the nearest one that was repeated.", "As the Fermi level rises through the gap, the defect's charge goes from 0 to −1. (0/−1) lies 0.22 eV above the valence-band top and 1.19 eV below the conduction-band bottom. No positive state was found to be stable in the gap (though the crossing (+1/0) lies only 0.10 eV inside the valence band).", "Counting from the valence-band top, the study from r²SCAN+rVV10's energies, in HSE06's gap of 1.5 eV, has (0/−1) at 0.05 eV. That puts (0/−1) 1.40 eV below HSE06's conduction-band bottom.", "At a charge of −1, it has 4 Ge at 2.53 to 2.89 Å, where Se had 3 Ge at 2.56 Å. At a charge of 0, with one unpaired electron, it has 4 Ge at 2.53 to 2.98 Å, where Se had 3 Ge at 2.56 Å.", "At a charge of +1 it can rearrange, but the best such structure that was found misses being stable by 0.10 eV where it comes nearest: it has 3 Ge at 2.55 to 2.62 Å and 1 Se at 2.64 Å, where Se had 3 Ge at 2.56 Å, and lies 0.6 Å off the site, and one Ge atom has moved 0.7 Å off its site.", "The defect's own relaxation in DD-RSH-CAM gained 0.04 eV at +1, 0.01 eV at 0 and 0.02 eV at −1. At a charge of 0 a carrier has a wide orbital, which in so small a cell gains up to 0.13 eV too much by exchange with itself, so it may be bound that much less.", "The following capture's numbers are only for information, and aren't settled, since a carrier has a wide orbital, which so small a cell confines. At a charge of 0 the defect can capture an electron from the conduction-band bottom, which frees 1.19 eV. The atoms then move, by 2.3 amu^½ Å in mass-weighted distance, and give 0.11 eV to phonons, so the emission peaks at 1.08 eV. Of that relaxation, 0.05 eV is the correction for the cell's size, mostly for the ions' polarisation beyond it. The motion and its forces are only those within the cell. They relax too little within the cell for the phonons' energy to be told from noise, but by a classical estimate the band is 0.18 eV wide at half its height at 300 K. As it came, that energy is 17 meV, for a Huang–Rhys factor of 6.4, which is only for information. The two states' parabolas cross 2.6 eV up, which is the classical barrier to capture without light. Any error in DD-RSH-CAM's gap passes into these energies."]}, "run_times": ["HSE06 single point, with a search for lower states, in our DFT code, 2 runs (64 atoms): 96 to 206 s each on 8 vCPUs (AMD EPYC).", "HSE06 relaxation, with a search for lower states, in our DFT code, 4 runs (64 atoms): 131 to 538 s each on 8 vCPUs (AMD EPYC).", "HSE06 band edges of the host in our DFT code (16 atoms): 18 s on 16 vCPUs (AMD EPYC).", "HSE06 relaxation of the host's own cell in our DFT code (16 atoms): 236 s on 8 vCPUs (Intel Xeon).", "HSE06 band edges of the host in our DFT code (16 atoms): 35 s on 8 vCPUs (AMD EPYC).", "DD-RSH-CAM single point, with a search for lower states, in our DFT code, 2 runs (64 atoms): 210 to 311 s each on 8 vCPUs (AMD EPYC).", "DD-RSH-CAM relaxation, with a search for lower states, in our DFT code, 4 runs (64 atoms): 286 to 1,025 s each on 8 vCPUs (AMD EPYC).", "DD-RSH-CAM band edges of the host in our DFT code (16 atoms): 32 s on 16 vCPUs (AMD EPYC).", "DD-RSH-CAM relaxation of the host's own cell in our DFT code (16 atoms): 495 s on 8 vCPUs (Intel Xeon).", "DD-RSH-CAM band edges of the host in our DFT code (16 atoms): 177 s on 8 vCPUs (Intel Xeon).", "HSE06 single point of a reference in our DFT code, 2 runs (2 to 3 atoms): 17 to 28 s each on 8 vCPUs (AMD EPYC).", "r²SCAN+rVV10 single point, with a search for lower states, in our DFT code, 3 runs (64 atoms): 93 to 227 s each on 8 vCPUs (AMD EPYC, Intel Xeon).", "r²SCAN+rVV10 single point of a reference in our DFT code, 2 runs (2 to 3 atoms): 3 to 7 s each on 8 vCPUs (AMD EPYC, Intel Xeon)."]}